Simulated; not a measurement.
{"formula": "HfTi3", "space_group": "Pmmn", "property": "plasma frequency and Fermi velocity", "method": {"name": "r²SCAN", "program": "The DFT code and BoltzTraP2 26.3.1", "known_error": "In our tests on 28 metals, its plasma frequencies missed the measured ones by 13% in the median and were mostly too high, most of all in the magnets Fe and FeSn, at 1.7 and 2.6 times the measured."}, "notes": ["BoltzTraP2 interpolated the bands from 1600 irreducible k-points. The sums over the Fermi surface are at 300 K, without spin–orbit coupling. The plasma frequency is Drude's, unscreened. All electrons are taken to have one mean free path λ, which isn't calculated. Correlations that make electrons heavier are left out."], "structure": {"origin_choice": 2, "cell": {"a": 4.73, "b": 6.012, "c": 5.228}, "sites": [["Hf", "2a", 0.25, 0.25, 0.1584], ["Ti", "2b", 0.25, 0.75, 0.1846], ["Ti", "4e", 0.25, 0.0039, 0.6604]], "relaxed_in": "r²SCAN", "starting_structure": "a calculated one from the Open Quantum Materials Database"}, "values": {"plasma_frequency_eV": 3.46, "rms_fermi_velocity_1e5_m_per_s": 3.25, "resistivity_times_mean_free_path_1e-16_ohm_m2": 14.2, "lowest_plasma_frequency_eV": 3.36, "highest_plasma_frequency_eV": 3.54, "resistivity_times_mean_free_path_along_best_axis_1e-16_ohm_m2": 12.4, "resistivity_times_mean_free_path_along_worst_axis_1e-16_ohm_m2": 15.6}, "ground_state": {"method": "r²SCAN", "program": "dft", "energy_above_hull_meV_per_atom": 44, "magnetic_order": "none"}, "notes_on_the_results": {"notes": ["The plasma frequency is 3.54 eV along a, 3.46 along c and 3.36 along b, with a root mean square of 3.46. On their own k-mesh, these sums have 0.80 states per eV and atom at the Fermi level.", "The resistivity times λ is 12.4 × 10⁻¹⁶ Ω m² along a, 14.9 along c and 15.6 along b, with a harmonic mean of 14.2."]}, "run_times": {"this_property": ["r²SCAN single point with band energies (8 atoms, 300 k-points, bands at 100 k-points): 18 s on 4 vCPUs (AMD EPYC).", "r²SCAN single point with band energies, 6 runs (8 atoms, 300 k-points): from 10 s (bands at 320 k-points) to 28 s (bands at 1,600 k-points) on 16 vCPUs (AMD EPYC), summing to 88 s.", "BoltzTraP2, band interpolation and Boltzmann transport, 4 runs (8 atoms): from 5 s (11 bands, 588 irreducible k-points) to 23 s (12 bands, 1,600 irreducible k-points) on 4 vCPUs (Intel Xeon), summing to 41 s.", "Together these used 27 vCPU-minutes."]}}